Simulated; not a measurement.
{"formula": "LaY3Co", "space_group": "Pm-3m", "property": "magnetic ground state among collinear orders", "method": {"name": "r²SCAN", "program": "dft", "known_error": "On metals of V to Ni other than oxides and halides in our tests, it told rightly whether a magnet has a net moment or is an antiferromagnet in 82 of 96, made strong magnets' net moments 14% too large on average, and gave moments to 13 of 22 that have no magnetic order. Its competing phases and elements may have used any of our builds. Put on one zero, their energies agreed within 0.13 meV per atom in nine of ten, but about one magnetic run in fifty ended in another state."}, "notes": ["The moments are spins alone, and a site's is that within a sphere whose radius is about 0.4 of its atom's shortest bond.", "r²SCAN puts the magnetic metals Cr, Fe and Co too low in energy beside many of their compounds, so one that has been made can seem unstable, most of all where that element is among its competing phases.", "Plain r²SCAN's moments in the antiferromagnetic metals that we tested were about right where the measured ones are large, but 1 to 2 μB too high where those are about 2 μB or less. Plain r²SCAN also gives moments, small or large, to many metals that have no magnetic order."], "caution": "Some of these results are doubtful; see the notes after them.", "structure": {"cell": {"a": 5.347}, "sites": [["La", "1a", 0, 0, 0], ["Y", "3c", 0, 0.5, 0.5], ["Co", "1b", 0.5, 0.5, 0.5]], "relaxed_in": "r²SCAN", "starting_structure": "a calculated one from the Alexandria database"}, "values": {"magnetic_order": "antiferromagnetic", "kind_of_order_is_decided_in_this_method": true, "net_moment_μB_per_formula_unit": 0.0, "site_moments_μB": {"Co": [0.76, -0.76]}, "list_of_orders": [{"order": "the ground state's order (spins opposed in all of the Co–Co pairs at 5.35 Å)", "energy_meV_per_magnetic_atom": -14.2}, {"order": "spins opposed in 2/3 of the Co–Co pairs at 5.35 Å", "energy_meV_per_magnetic_atom": -12.7}, {"order": "no moments", "energy_meV_per_magnetic_atom": 0}]}, "ground_state": {"method": "r²SCAN", "program": "dft", "energy_above_hull_meV_per_atom": 76}, "notes_on_the_results": {"notes": ["By their coarse meshes of k-points, the list's energies can be several meV off.", "Another structure of this formula, one from Alexandria in space group C2/m, lies 61 meV per atom below the crystal.", "Spins are opposed in all of the Co–Co pairs at 5.35 Å and in none at 7.56 Å. The spins form alternating (111) layers, 3.1 Å apart.", "This is the lowest state found from nine collinear starts. The list's distances and energies, per Co, are from rougher runs with fewer k-points, on the structure relaxed from parallel spins. With the full k-points, and relaxed only where that promised a gain, this state lies 18.8 meV per Co below the state without moments. Relaxing this order promised next to no gain, so its structure is the one to which the parallel start relaxed."]}}